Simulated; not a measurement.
{"formula": "NbFeP", "space_group": "Pnma", "property": "vacancy", "of": {"defect": "Nb vacancy", "charge": 0}, "method": {"name": "r²SCAN supercell, relaxed in a fixed cell", "program": "dft", "known_error": "In 25 pure metals the vacancy's energy was 0.3 eV from the measured one on average and up to 1.1 eV off; no alloy or metallic compound was checked, and of magnetic compounds only two oxides, whose O vacancies were 0.3 and 0.9 eV too high."}, "structure": {"cell": {"a": 6.12, "b": 3.577, "c": 6.892}, "sites": [["Nb", "4c", 0.0201, 0.25, 0.1774], ["Fe", "4c", 0.1407, 0.25, 0.5628], ["P", "4c", 0.2792, 0.25, 0.8828]], "relaxed_in": "r²SCAN", "starting_structure": "a calculated one from the Materials Project"}, "values": {"formation_energy_with_its_atom_put_in_its_element_eV": null, "element_as": null, "change_of_net_moment_muB": null}, "ground_state": {"method": "r²SCAN", "program": "dft", "energy_above_hull_meV_per_atom": 0, "magnetic_order": "none"}, "notes_on_the_results": {"notes": ["Its energy isn't settled. It changes the moments of atoms over 5.1 Å away by up to 0.6 μB, so either its own holes or electrons have settled far from it, or the whole supercell has turned magnetic. In a supercell of 72 atoms that repeats every 9.9 Å, the calculation gave 2.72 eV for the vacancy, against bcc Nb (space group Im-3m). The cell's net moment changed by 1.91 μB. A lone vacancy's energy in this crystal may be very different, so nothing here counts as a value. A learned potential (PET-OMat) gave DFT its first guess."]}, "run_times": {"this_property": ["The learned potential PET-OMat, relaxations of a supercell with a vacancy (71 atoms, 1 defect position): 31 s on 16 vCPUs (AMD EPYC).", "r²SCAN relaxation in a fixed cell, 3 runs (18 k-points): from 57 s (72 atoms, 4 steps) to 5.3 min (71 atoms, spin-polarised, 6 steps) on 16 vCPUs (AMD EPYC), summing to 7.3 min.", "r²SCAN single point, 5 runs: from 13 s (12 atoms, 960 k-points) to 21 min (71 atoms, 160 k-points, spin-polarised) on 16 vCPUs (AMD EPYC), summing to 40 min.", "r²SCAN single point (12 atoms, 108 k-points): 20 s on 4 vCPUs (AMD EPYC).", "Together these used 13 vCPU-hours.", "Its runs, timed or not, include those on the perfect crystal, but not any shared ones behind its element's energy."]}}